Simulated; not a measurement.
{"material": "HfH2", "space_group": "I4/mmm (139)", "method": "Plane-wave PAW DFT in our DFT code, on a perfect, fully ordered crystal, which may really be disordered, or stable only at another pressure or temperature. The main method, r²SCAN, relaxed it at 0 K within its space group, and searched its primitive cell for a lower electronic or magnetic state. Its Fermi surface is in r²SCAN, PBEsol, LAK (the meta-GGA of Lebeda, Aschebrock and Kümmel), HSE06 and r²SCAN with spin–orbit coupling, all from that structure and any moments, with no further search. Spin–orbit coupling is left out unless it's named. The interpolated bands were cut into sheets at a row of energies, for a thermal mean at 295 K, and Chambers's formula was summed over the electrons' semiclassical orbits on them, without magnetic breakdown. Except in any section on phonons, the scattering isn't calculated. Every state is assumed to have either the same mean free path λ or the same relaxation time, whose size then cancels from the weak-field Hall coefficient.", "definitions": "The Hall tensor R is that of E = (R B) × J, and is negative for electrons. Its mean is a third of its trace. The Hall density is 1/|eR|, from that mean, and counts the carriers only for a single round pocket. ρλ is the resistivity times an equal path, and its mean is that of the mean conductivity. The Hall mobility is the size of the mean R over the mean resistivity, so in an anisotropic metal it mixes directions. It's left out where the anisotropy is extreme, or puts it above the mobility for every choice of axes. The ballistic conductance is per area of the named plane. x lies along a, y in the plane of a and b, and z at right angles to both.", "tests": "Our tests, as shares of a Hall tensor's largest component (or of 0.5e-10 m³/C, if that is more), for assumed scattering: in the main method, finer meshes and sheets moved about 4,000 metals' tensors at 0 K by a median 0.3%, about one in 100 by over 10%, and the worst by 56%. Our own sum over the triangles stands in for the orbits where the usual sheets failed, where ρλ differs over tenfold between directions, or where the tensors at 0 and 295 K lie very far apart. In PBEsol, VASP with BoltzTraP2 repeated 131 cells of up to 8 atoms within a median 2.5% for equal paths and 5% for equal times, though a tenth were over about 20% off, and the worst 73%. The finer settings moved the mean transverse magnetoresistance at 100 T nm by a median 0.3% of itself and up to 20%, where it's over 0.001%. HSE06's k-mesh is twice as coarse as the others', and neither it nor the phonons' meshes were tested.", "lab_check": "Our Hall coefficients missed their lab check, which was fixed beforehand for equal paths. In 15 nonmagnetic compounds at room temperature, two of them silicides and none an aluminide, the main method's differed from the measured ones by a median 59%, with one sign wrong, and 5 of 14 elements' signs were wrong too. For equal times the compounds' differed by 57%, with no sign wrong. With the phonons' own scattering they differed by 39%, with no sign wrong, in the 14 that gave a value. Most of the measurements are of films or were read off figures, and three doubtful ones were left out. Other studies of three of our worst misses, which we looked for only afterwards, differ from those used by up to tenfold and lie nearer to ours, so these figures may overstate our errors up to twofold.", "series": ["Crystals in I4/mmm with 2 H and 1 X in the primitive cell: Hall coefficients"], "doubts": ["Some of these results are doubtful; see the notes after them."], "with_the_phonons'_scattering": {"method": "The linearised Boltzmann equation was solved at 295 K, at each functional's own 0 K lattice and without spin–orbit coupling, with harmonic phonons and their couplings from density-functional perturbation theory. It leaves out thermal expansion, anharmonicity, defects and all other scattering. The mean free path is ρλ over the resistivity, averaged over three axes.", "by_method": {"r²SCAN": {"Hall_coefficient_1e-10_m3_C": {"field along a": -5.75, "field along c": -11.7, "mean": -7.74}, "resistivity_uohm_cm": {"along a": 13.0, "along c": 13.3, "mean": 13.1}, "mean_free_path_nm": 14.2, "Hall_mobility_cm2_V_s": 59.0, "cell_lengths_A": [3.466, 3.466, 4.306]}, "PBEsol": {"Hall_coefficient_1e-10_m3_C": {"field along a": -5.61, "field along c": -11.8, "mean": -7.68}, "resistivity_uohm_cm": {"along a": 11.7, "along c": 11.5, "mean": 11.6}, "mean_free_path_nm": 15.9, "Hall_mobility_cm2_V_s": 66.0, "cell_lengths_A": [3.465, 3.465, 4.235]}, "RPBE": {"Hall_coefficient_1e-10_m3_C": {"field along a": -5.93, "field along c": -12.0, "mean": -7.97}, "resistivity_uohm_cm": {"along a": 13.9, "along c": 13.9, "mean": 13.9}, "mean_free_path_nm": 13.7, "Hall_mobility_cm2_V_s": 57.0, "cell_lengths_A": [3.511, 3.511, 4.341]}}, "the_resistivity's_lab_check": "This method missed its lab check. At room temperature the main method differed from the measured phonon-limited resistivities of 10 compounds by a factor of 1.6 on average (7 too low). Studies of one compound can differ by 70%. It differed from 16 less certain values, most of which include defects' resistance, by a factor of 1.9 on average (15 too low)."}, "Hall_coefficient_at_295_K_for_assumed_scattering_1e-10_m3_C": {"r²SCAN": {"equal_mean_free_paths": {"field along a": -1.64, "field along c": -8.45, "mean": -3.91}, "equal_relaxation_times": {"field along a": -5.33, "field along c": -11.3, "mean": -7.3}}, "PBEsol": {"equal_mean_free_paths": {"field along a": -1.77, "field along c": -8.06, "mean": -3.87}, "equal_relaxation_times": {"field along a": -5.08, "field along c": -11.0, "mean": -7.04}}, "LAK": {"equal_mean_free_paths": {"field along a": -1.85, "field along c": -8.23, "mean": -3.98}, "equal_relaxation_times": {"field along a": -5.93, "field along c": -10.8, "mean": -7.55}}, "HSE06": {"equal_mean_free_paths": {"field along a": -1.84, "field along c": -8.64, "mean": -4.11}, "equal_relaxation_times": {"field along a": -5.75, "field along c": -11.3, "mean": -7.61}}, "r²SCAN with spin–orbit coupling": {"equal_mean_free_paths": {"field along a": -1.29, "field along c": -11.7, "mean": -4.77}, "equal_relaxation_times": {"field along a": -7.53, "field along c": -16.9, "mean": -10.6}}}, "its_mean_for_equal_paths": {"sign": "All 5 methods with a value have it negative, though they share that assumption.", "range_across_methods_1e-10_m3_C": 0.9, "as_percent_of_their_mean_size": 22.0}, "from_that_mean": {"r²SCAN": {"sign": "as of electrons", "Hall_density_1e22_per_cm3": 1.6, "Hall_density_per_atom": 0.138, "Hall_mobility_for_each_nm_of_path_cm2_V_s": 2.09}, "PBEsol": {"sign": "as of electrons", "Hall_density_1e22_per_cm3": 1.61, "Hall_density_per_atom": 0.139, "Hall_mobility_for_each_nm_of_path_cm2_V_s": 2.11}, "LAK": {"sign": "as of electrons", "Hall_density_1e22_per_cm3": 1.57, "Hall_density_per_atom": 0.135, "Hall_mobility_for_each_nm_of_path_cm2_V_s": 2.16}, "HSE06": {"sign": "as of electrons", "Hall_density_1e22_per_cm3": 1.52, "Hall_density_per_atom": 0.131, "Hall_mobility_for_each_nm_of_path_cm2_V_s": 2.2}, "r²SCAN with spin–orbit coupling": {"sign": "as of electrons", "Hall_density_1e22_per_cm3": 1.31, "Hall_density_per_atom": 0.113, "Hall_mobility_for_each_nm_of_path_cm2_V_s": 2.11}}, "by_band_in_r²SCAN_for_equal_paths": {"about": "The bands near the Fermi level, upwards in energy, but for those with next to no part. Two that a screw axis sticks together on a face of the zone count as one.", "bands": [{"percent_of_the_conductivity": 45.5, "part_of_the_mean_Hall_coefficient_1e-10_m3_C": 6.28}, {"percent_of_the_conductivity": 54.5, "part_of_the_mean_Hall_coefficient_1e-10_m3_C": -10.2}]}, "magnetoresistance": {"about": "The rise of the resistivity in a field, in % and to no finer than 0.001, for equal paths. It depends only on the field times the path. A mean is over fields and currents along x, y and z. These values have no lab check.", "transverse_mean": {"r²SCAN": {"100 T nm": 1.5, "1000 T nm": 70.0}, "PBEsol": {"100 T nm": 1.5, "1000 T nm": 69.0}, "LAK": {"100 T nm": 1.5, "1000 T nm": 69.0}, "HSE06": {"100 T nm": 1.5, "1000 T nm": 70.0}, "r²SCAN with spin–orbit coupling": {"100 T nm": 1.4, "1000 T nm": 79.0}}, "longitudinal_mean": {"r²SCAN": {"100 T nm": 0.8, "1000 T nm": 23.0}, "PBEsol": {"100 T nm": 0.81, "1000 T nm": 23.0}, "LAK": {"100 T nm": 0.76, "1000 T nm": 23.0}, "HSE06": {"100 T nm": 0.75, "1000 T nm": 23.0}, "r²SCAN with spin–orbit coupling": {"100 T nm": 0.59, "1000 T nm": 22.0}}, "in_r²SCAN_at_100_T_nm": {"field along x": {"current along x": 0.79, "current along y": 1.9, "current along z": 1.7}, "field along y": {"current along x": 1.9, "current along y": 0.79, "current along z": 1.7}, "field along z": {"current along x": 1.0, "current along y": 1.0, "current along z": 0.83}}}, "Fermi_surface": {"r²SCAN": {"rho_lambda_1e-16_ohm_m2": {"along a": 19.0, "along c": 18.1, "mean": 18.7}, "mean_speed_1e5_m_s": 6.36, "ballistic_conductance_1e15_S_m2": {"(001)": 0.406, "(100)": 0.403, "(110)": 0.385, "(101)": 0.404, "(111)": 0.399}}, "PBEsol": {"rho_lambda_1e-16_ohm_m2": {"along a": 18.8, "along c": 17.5, "mean": 18.4}, "mean_speed_1e5_m_s": 5.89, "ballistic_conductance_1e15_S_m2": {"(001)": 0.419, "(100)": 0.407, "(110)": 0.392, "(101)": 0.411, "(111)": 0.405}}, "LAK": {"rho_lambda_1e-16_ohm_m2": {"along a": 18.6, "along c": 18.1, "mean": 18.4}, "mean_speed_1e5_m_s": 6.51, "ballistic_conductance_1e15_S_m2": {"(001)": 0.407, "(100)": 0.41, "(110)": 0.393, "(101)": 0.409, "(111)": 0.405}}, "HSE06": {"rho_lambda_1e-16_ohm_m2": {"along a": 19.0, "along c": 18.0, "mean": 18.7}, "mean_speed_1e5_m_s": 7.27, "ballistic_conductance_1e15_S_m2": {"(001)": 0.407, "(100)": 0.403, "(110)": 0.385, "(101)": 0.405, "(111)": 0.399}}, "r²SCAN with spin–orbit coupling": {"rho_lambda_1e-16_ohm_m2": {"along a": 23.2, "along c": 21.4, "mean": 22.6}, "mean_speed_1e5_m_s": 5.7, "ballistic_conductance_1e15_S_m2": {"(001)": 0.339, "(100)": 0.331, "(110)": 0.314, "(101)": 0.335, "(111)": 0.331}}}, "at_0_K": {"Hall_coefficient_1e-10_m3_C": {"r²SCAN": {"equal_mean_free_paths": {"field along a": -1.64, "field along c": -8.52, "mean": -3.93}, "equal_relaxation_times": {"field along a": -5.36, "field along c": -11.3, "mean": -7.35}}}, "largest_change_of_a_component_with_finer_meshes_and_sheets_in_r²SCAN": {"equal_mean_free_paths": {"1e-10_m3_C": 0.002, "percent_of_the_largest_component": 0.0}, "equal_relaxation_times": {"1e-10_m3_C": 0.007, "percent_of_the_largest_component": 0.1}}}, "copper_calculated_likewise": {"Hall_coefficient_at_295_K_1e-10_m3_C": {"with_the_phonons'_scattering": {"r²SCAN": -0.399, "PBEsol": -0.389, "RPBE": -0.477}, "equal_mean_free_paths": {"r²SCAN": -0.357, "PBEsol": -0.358, "LAK": -0.35, "HSE06": -0.375}, "equal_relaxation_times": {"r²SCAN": -0.452, "PBEsol": -0.453, "LAK": -0.444, "HSE06": -0.472}}, "transverse_magnetoresistance_at_100_T_nm_percent": {"r²SCAN": 0.027, "PBEsol": 0.027, "LAK": 0.027, "HSE06": 0.028}}, "structure_in_r²SCAN": {"conventional_cell": {"lengths_A": [3.4658, 3.4658, 4.306], "angles_deg": [90.0, 90.0, 90.0]}, "primitive_vectors_A": [[-1.7329, 1.7329, 2.153], [1.7329, -1.7329, 2.153], [1.7329, 1.7329, -2.153]], "fractional_sites": [["Hf", 0.0, 0.0, 0.0], ["H", 0.75, 0.25, 0.5], ["H", 0.25, 0.75, 0.5]]}, "notes_on_the_results": {"doubts": ["In r²SCAN its bands' parts of the mean Hall coefficient for equal paths nearly cancel, so unequal scattering could change even its sign."]}, "run_times": ["r²SCAN relaxation of the crystal, with a search for lower electronic states, in our DFT code (3 atoms): 651 s on 16 vCPUs (Intel Xeon).", "r²SCAN Fermi sheets at 295 K, with their orbits in a magnetic field, in our DFT code (3 atoms): 174 s on 16 vCPUs (Intel Xeon).", "r²SCAN Fermi sheets at 0 K, with their orbits in a magnetic field, in our DFT code, 2 runs (3 atoms): 29 to 48 s each on 16 vCPUs (AMD EPYC, Intel Xeon).", "PBEsol Fermi sheets at 295 K, with their orbits in a magnetic field, in our DFT code (3 atoms): 117 s on 16 vCPUs (AMD EPYC).", "LAK Fermi sheets at 295 K, with their orbits in a magnetic field, in our DFT code (3 atoms): 154 s on 16 vCPUs (AMD EPYC).", "HSE06 Fermi sheets at 295 K, with their orbits in a magnetic field, in our DFT code (3 atoms): 292 s on 16 vCPUs (Intel Xeon).", "r²SCAN with spin–orbit coupling Fermi sheets at 295 K, with their orbits in a magnetic field, in our DFT code (3 atoms): 68 s on 16 vCPUs (AMD EPYC).", "r²SCAN phonons and their Hall coefficient, in our DFT code (3 atoms): 1,337 s on 32 vCPUs (Intel Xeon).", "PBEsol relaxation of the crystal, with a search for lower electronic states, in our DFT code (3 atoms): 165 s on 32 vCPUs (Intel Xeon).", "PBEsol phonons and their Hall coefficient, in our DFT code (3 atoms): 1,320 s on 32 vCPUs (Intel Xeon).", "RPBE relaxation of the crystal, with a search for lower electronic states, in our DFT code (3 atoms): 338 s on 32 vCPUs (Intel Xeon).", "RPBE phonons and their Hall coefficient, in our DFT code (3 atoms): 728 s on 32 vCPUs (Intel Xeon)."]}